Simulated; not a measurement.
{"what": "The passage of one N atom through monolayer h-BN with a divacancy.", "series": ["Non-metal atoms through monolayer h-BN with a divacancy (the atom changes)", "N atoms through openings in monolayer h-BN (the opening changes)", "N atoms through sheets with a divacancy (the sheet changes)"], "method": "Plane-wave PAW DFT in VASP 6.6.1, with Gaussian smearing of 0.01 eV, and a correction of the energy for the cell's dipole. Structures, and every value that names no other method, are from r²SCAN+rVV10 on Γ alone, at its own lattice constant. Structures, paths and vibrations are on quicker settings (450 eV, coarser grids and softer datasets), and the values under energies are single points at 500 eV. At each minimum and top the next lower total moment was tried too. So was the next higher, if the free guest and the empty sheet have that much, if moments were opposed, or if the gap for turning a spin was under 1.2 eV. Where a low-lying state had two or more unpaired electrons on separate atoms, one start with those opposed was tried as well. The values of HSE06+D3(BJ), rev-vdW-DF2, RPBE+D3(0) are single points at those structures, from r²SCAN+rVV10's lowest spin state and any of another total within 0.4 eV, and not their own minima or saddles. D3 is added by the library dftd3, with no three-body term. The periodic cell is neutral, with one guest, and the sheet free-standing, with no substrate or field. Spin is collinear, with no spin–orbit coupling. Energies are static, with no zero-point or thermal terms, except where they say so.", "search": "The learned potential PET-MAD-S 1.6 proposed the structures: it dropped the atom on up to ten spots of each face (or of one, where they're alike) and put it at 16 random places in the sheet, all within 2.5 Å of the defect's middle, and relaxed 1 way through, of which 1 had its minima relaxed in DFT. The minima and tops given here were then relaxed in r²SCAN+rVV10, with every atom free and the cell fixed, by our own optimiser. A hop's images were roughly relaxed across it, each with a spring to its proposed place, and its saddle was then converged with no spring. A saddle's order was tested only in the guest's own vibrations. The atom was also dropped into the widest channel in r²SCAN+rVV10 itself, and straight over the potential's best landing if that lay within the sheet and no other drop had reached it. The potential disfavours an unbonded atom, so DFT also tried it in the widest straight channel, which promised no lower way. The path is the lowest over all those hops, which may be joined through copies by symmetry. Hops that looked far lower than the highest weren't climbed. No path was tried on which the atom stays behind in place of one of the sheet's, or carries one away, so a lower route may exist.", "lab_check": "This kind missed its only measured barrier: r²SCAN+rVV10 gives 4.2 eV for H through flat graphene, four times the 1.0 eV that one lab infers for it (Sun et al., arXiv:1912.09220), perhaps of another process. H's binding to graphene is within 3% of a value inferred from its lifetime on graphite, and Si's bond in graphene's vacancy within 4% of its imaged length. Six of seven observed sites or moments are right. The exception is H on h-BN, which is seen on B in a thin film, and here rests unbonded. Nothing is checked for the chalcogenides, or for a barrier at a defect.", "known_errors": "The search can miss a lower path or minimum. Two random cases that were searched again, harder and from another seed, gave the same within 1 meV, which is too few to say how often. The cell's size is still untested for atoms. The other functionals are at the main one's lattice constant, so part of their spread is strain. In graphene and h-BN, RPBE gains about 0.8 eV for each Å by which the sheet's bonds lengthen in all, which can be most of a low barrier, and rev-vdW-DF2 a third of that. ", "definitions": "A minimum counts if the guest has pulled none of the sheet's atoms from its place and lies within 3.3 Å of the defect's axis, or else only where no other was found. A landing is the lowest such one that an atom dropped from that side relaxed into, which can lie within the sheet, or any lower one on the paths at over 0.5 Å from the middle on that side, if the way from there has the same top. A barrier is the path's top over that landing, so it leaves out the energy to get away again afterwards. The binding energy is the free atom's and the empty sheet's, less that of the deepest minimum that counts, which needn't lie on the path. A height is over the sheet's middle plane, as that lies about the atom. ", "empty_sheet": {"cell": "B35N35", "lattice_constant_A": 2.498, "faces_are_alike": true, "widest_straight_channel_radius_to_the_nuclei_A": 1.8, "buckling_A": 0.03, "cell_moment_muB": 0, "gap_between_the_cells_levels_at_Γ_eV": {"r²SCAN+rVV10": 2.36, "HSE06+D3(BJ)": 3.51}, "about": "It was relaxed from the lowest form that an earlier search, in our DFT code, had found from starts near the plain cut. One whose atoms have hopped to other sites could be lower.", "largest_move_as_the_opening_relaxed_A": 0.34}, "free_atom_moment_muB": {"r²SCAN+rVV10": 3.0, "HSE06+D3(BJ)": 3.0, "rev-vdW-DF2": 3.0, "RPBE+D3(0)": 3.0}, "outcome": "In r²SCAN+rVV10 no hump of the path rises 0.02 eV over its highest minimum, so that minimum is given as its top. In r²SCAN+rVV10 the top lies 6.8 eV under the free atom, so the barrier and any rate are only those of moving between two bound sites, and not of getting free. In r²SCAN+rVV10 the opening holds the atom 6.6 eV more tightly than the perfect sheet's face does, so getting away costs more than passing. The guest is one of the sheet's own elements, so it can fill an empty site, or change places with one of the sheet's atoms. Only its own passage was searched, and such an exchange may be far easier, so no rate is given.", "energies": {"barrier_from_above_eV": {"r²SCAN+rVV10": 0.0, "HSE06+D3(BJ)": 0.0, "rev-vdW-DF2": 0.0, "RPBE+D3(0)": 0.0}, "binding_energy_eV": {"r²SCAN+rVV10": 6.8, "HSE06+D3(BJ)": 6.77, "rev-vdW-DF2": 6.29, "RPBE+D3(0)": 5.95}, "top_over_the_free_atom_eV": {"r²SCAN+rVV10": -6.8, "HSE06+D3(BJ)": -6.77, "rev-vdW-DF2": -6.29, "RPBE+D3(0)": -5.95}, "deepest_minimum_over_half_a_molecule_of_N₂_eV": {"r²SCAN+rVV10": -2.03, "HSE06+D3(BJ)": -1.9, "rev-vdW-DF2": -1.17, "RPBE+D3(0)": -0.92}, "top_over_half_a_molecule_of_N₂_eV": {"r²SCAN+rVV10": -2.03, "HSE06+D3(BJ)": -1.9, "rev-vdW-DF2": -1.17, "RPBE+D3(0)": -0.92}, "deepest_minimum_over_an_adatom_on_the_perfect_sheet_eV": {"r²SCAN+rVV10": -6.62, "HSE06+D3(BJ)": -6.57, "rev-vdW-DF2": -5.77, "RPBE+D3(0)": -5.54}, "top_over_an_adatom_on_the_perfect_sheet_eV": {"r²SCAN+rVV10": -6.62, "HSE06+D3(BJ)": -6.57, "rev-vdW-DF2": -5.77, "RPBE+D3(0)": -5.54}}, "agreement": {"barrier_from_above": "The 4 functionals span 0.000 eV, and agree on the sign.", "binding_energy": "The 4 functionals span 0.85 eV (12% of r²SCAN+rVV10's value), and agree on the sign.", "top_over_the_free_atom": "The 4 functionals span 0.85 eV (12% of r²SCAN+rVV10's value), and agree on the sign."}, "landing_from_above": {"height_A": 0.25, "nearest_neighbours_A": {"B": [1.4, 1.41]}, "moment_in_the_guest's_paw_sphere_muB": 0.61, "guest_bader_charge_e": -1.59, "largest_move_of_a_sheet_atom_A": 0.49, "sheet_bonds_opened": ["B–B from 1.94 to 2.54 Å"], "cell_moment_muB": {"r²SCAN+rVV10": 1.0, "HSE06+D3(BJ)": 1.0, "rev-vdW-DF2": 1.0, "RPBE+D3(0)": 1.0}, "largest_opposed_moments_in_the_atoms'_spheres_muB": {"r²SCAN+rVV10": [0.61, -0.54], "HSE06+D3(BJ)": [0.62, -0.57], "rev-vdW-DF2": [0.52, -0.38], "RPBE+D3(0)": [0.54, -0.42]}, "gap_between_the_cells_levels_at_Γ_eV": {"r²SCAN+rVV10": 1.25, "HSE06+D3(BJ)": 2.15}}, "top_of_the_path": {"height_A": 0.25, "nearest_neighbours_A": {"B": [1.4, 1.41]}, "moment_in_the_guest's_paw_sphere_muB": 0.61, "guest_bader_charge_e": -1.59, "largest_move_of_a_sheet_atom_A": 0.49, "sheet_bonds_opened": ["B–B from 1.94 to 2.54 Å"], "cell_moment_muB": {"r²SCAN+rVV10": 1.0, "HSE06+D3(BJ)": 1.0, "rev-vdW-DF2": 1.0, "RPBE+D3(0)": 1.0}, "largest_opposed_moments_in_the_atoms'_spheres_muB": {"r²SCAN+rVV10": [0.61, -0.54], "HSE06+D3(BJ)": [0.62, -0.57], "rev-vdW-DF2": [0.52, -0.38], "RPBE+D3(0)": [0.54, -0.42]}, "gap_between_the_cells_levels_at_Γ_eV": {"r²SCAN+rVV10": 1.25, "HSE06+D3(BJ)": 2.15}, "energy_of_deforming_the_sheet_alone_eV": 0.77}, "held_in_the_widest_channel": {"about": "In r²SCAN+rVV10 on the quicker settings, with the atom held at the height at which that is narrowest, and all else roughly relaxed on a spring. It needn't be a minimum or a saddle.", "over_the_free_atom_eV": -5.26}, "path": {"about": "From above to below, in r²SCAN+rVV10 on the quicker settings. Energies count from the landing from above, and the images' include the smearing's entropy. Images are only roughly relaxed, on springs, and can lie a few per cent over a saddle. Of two humps in a hop that mirror each other only one was climbed.", "steps": [{"minimum_eV": 0.0, "height_A": 0.25, "nearest_neighbours_A": {"B": [1.4, 1.41]}}, {"hop": "climbed", "top_eV": "at one of its ends", "images_height_A": [0.25, 0.11, -0.01, -0.12, -0.25], "images_eV": [0.0, 0.0, 0.01, 0.0, 0.0], "images_cell_moment_muB": [1.0, 1.0, 1.0, 1.0, 1.0]}, {"minimum_eV": 0.0, "height_A": -0.25, "nearest_neighbours_A": {"B": [1.4, 1.41]}}], "crosses_this_far_from_the_axis_A": 0.9}, "structures": {"about": "Cartesian positions in Å, from r²SCAN+rVV10, of the guest and then of 24 of the sheet's atoms about its way.", "cell": [[14.99, 0.0, 0.0], [-7.495, 12.982, 0.0], [0.0, 0.0, 14.0]], "empty": ["B -1.98 2.48 0.00", "N -0.88 1.57 0.00", "B 1.91 -3.95 0.01", "B 0.84 -1.61 0.00", "N 1.96 -2.52 0.01", "B 1.81 0.07 0.00", "N 3.16 -0.43 0.00", "B 0.48 2.24 -0.01", "N 1.76 1.56 -0.01", "N 0.55 3.78 -0.01", "B 3.23 -1.86 0.01", "N 4.45 -2.57 0.01", "B 4.38 0.32 0.00", "B 3.02 2.39 -0.01", "N 4.32 1.76 0.00", "N -4.36 -0.31 0.00", "N -3.00 -2.36 -0.01", "B -3.14 0.48 0.00", "N -1.80 -0.02 -0.01", "N -3.26 1.88 0.01", "B -0.56 -3.82 -0.01", "N 0.64 -4.62 0.00", "B -1.70 -1.53 -0.01", "N -0.47 -2.30 -0.01"], "landing_from_above": ["N 0.74 -0.45 0.28", "B -1.91 2.54 -0.07", "N -0.65 1.94 -0.21", "B 1.88 -3.98 0.07", "B 0.62 -1.84 0.12", "N 1.89 -2.54 0.11", "B 1.87 0.37 0.10", "N 3.13 -0.37 0.10", "B 0.64 2.51 -0.09", "N 1.88 1.80 -0.01", "N 0.62 3.97 -0.09", "B 3.13 -1.81 0.10", "N 4.38 -2.53 0.07", "B 4.38 0.36 0.07", "B 3.12 2.52 -0.01", "N 4.37 1.80 0.04", "N -4.37 -0.36 -0.02", "N -3.12 -2.52 -0.05", "B -3.12 0.39 -0.03", "N -1.96 -0.41 -0.11", "N -3.14 1.82 0.01", "B -0.62 -3.98 0.00", "N 0.63 -4.70 0.04", "B -1.84 -1.81 -0.04", "N -0.62 -2.55 0.02"], "top_of_the_path": ["N 0.74 -0.45 0.28", "B -1.91 2.54 -0.07", "N -0.65 1.94 -0.21", "B 1.88 -3.98 0.07", "B 0.62 -1.84 0.12", "N 1.89 -2.54 0.11", "B 1.87 0.37 0.10", "N 3.13 -0.37 0.10", "B 0.64 2.51 -0.09", "N 1.88 1.80 -0.01", "N 0.62 3.97 -0.09", "B 3.13 -1.81 0.10", "N 4.38 -2.53 0.07", "B 4.38 0.36 0.07", "B 3.12 2.52 -0.01", "N 4.37 1.80 0.04", "N -4.37 -0.36 -0.02", "N -3.12 -2.52 -0.05", "B -3.12 0.39 -0.03", "N -1.96 -0.41 -0.11", "N -3.14 1.82 0.01", "B -0.62 -3.98 0.00", "N 0.63 -4.70 0.04", "B -1.84 -1.81 -0.04", "N -0.62 -2.55 0.02"]}, "run_times": ["r²SCAN+rVV10 relaxations of the perfect sheet's unit in VASP, at eight lattice constants (2 atoms): 412 s on 8 vCPUs (AMD EPYC).", "r²SCAN+rVV10 relaxation in VASP, with any trials of other spin states, 7 runs (70 to 71 atoms): 876 to 7,194 s each on 16 vCPUs (AMD EPYC, Intel Xeon).", "a search for resting places and paths, by the learned potential PET-MAD-S 1.6 (71 atoms): 116 s on 8 vCPUs (AMD EPYC).", "r²SCAN+rVV10 relaxation of one image across its path, in VASP, 10 runs (71 atoms): 962 to 9,759 s each on 16 vCPUs (AMD EPYC).", "r²SCAN+rVV10 search for a saddle in VASP, which didn't settle (71 atoms): 15,491 s on 16 vCPUs (AMD EPYC).", "r²SCAN+rVV10 search for a saddle in VASP, with the guest's vibrations and any trials of other spin states there (71 atoms): 2,057 s on 16 vCPUs (AMD EPYC).", "single points in VASP, with any trials of other spin states, by r²SCAN+rVV10, rev-vdW-DF2, RPBE+D3(0), 2 runs (70 to 71 atoms): 2,025 to 3,489 s each on 16 vCPUs (Intel Xeon).", "single points in VASP, with any trials of other spin states, by r²SCAN+rVV10, HSE06+D3(BJ), 2 runs (70 to 71 atoms): 473 to 958 s each on 32 vCPUs (AMD EPYC, Intel Xeon).", "single points in VASP, with any trials of other spin states, by r²SCAN+rVV10 (70 atoms): 2,759 s on 16 vCPUs (AMD EPYC).", "single points in VASP, with any trials of other spin states, by r²SCAN+rVV10, rev-vdW-DF2, RPBE+D3(0), 2 runs (1 to 2 atoms): 128 to 479 s each on 8 vCPUs (AMD EPYC).", "single points in VASP, with any trials of other spin states, by r²SCAN+rVV10, HSE06+D3(BJ), 2 runs (1 to 2 atoms): 149 to 303 s each on 8 vCPUs (AMD EPYC).", "single points in VASP, with any trials of other spin states, by r²SCAN+rVV10 (1 atoms): 145 s on 8 vCPUs (AMD EPYC).", "r²SCAN+rVV10 relaxation in VASP, with any trials of other spin states (2 atoms): 235 s on 8 vCPUs (AMD EPYC)."]}